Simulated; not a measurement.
{"formula": "Tl4Nd3TmS8", "space_group": "R-3m", "property": "electric field gradients and quadrupole couplings", "method": {"name": "r²SCAN+rVV10", "program": "our DFT code", "known_error": "In our tests on 74 crystals, 83 quadrupole couplings of various elements lay typically 10% from the measured ones, and within 25% four times in five, though small ones can be far off."}, "notes": ["The gradients are for atoms at rest. Vzz is the tensor's principal value of largest size. A coupling is the size of eQVzz/h, for the isotope's tabulated quadrupole moment Q (Stone, IAEA, INDC(NDS)-0833, 2021). A site's number counts its element's sites in the structure's order.", "Spin–orbit coupling is left out, which can move the gradients at and beside Tl. In our tests it moved some heavy elements' by next to nothing, and Bi's in Bi₂Se₃ by over half.", "We haven't compared a gradient at Tl1 and Tl2 with measurement, so the known error doesn't cover it.", "Any hyperfine field from the 4f moments of Nd and Tm is left out.", "The remaining notes are on the crystal's structure and ground state.", "Nd and Tm are calculated as trivalent, with their 4f electrons held in the core, so those moments and levels are left out. Their PAW files are pslibrary's, regenerated with an added f projector that was set by agreement with VASP.", "Tm's empty 4f level may really lie below the conduction band, and narrow the gap.", "The gap in r²SCAN+rVV10 is typically 20 to 30% too narrow, by our tests.", "The ground state's values with spin–orbit coupling are our DFT code's without it, plus the changes that VASP finds in r²SCAN, since our DFT code can't add it with our PAW files that hold 4f electrons in the core."], "caution": "Some of these results are doubtful; see the notes after them.", "values": {"sites": {"Tl1": {"Vzz_1e21_V_per_m2": -5.78, "asymmetry": 0.0}, "Tl2": {"Vzz_1e21_V_per_m2": -6.91, "asymmetry": 0.08}, "Nd": {"Vzz_1e21_V_per_m2": null}, "Tm": {"Vzz_1e21_V_per_m2": null}, "S1": {"Vzz_1e21_V_per_m2": 1.44, "asymmetry": 0.0, "Vzz_axis": "along c", "isotope": "33S", "quadrupole_coupling_size_MHz": 2.41, "highest_NQR_line_MHz": 1.21}, "S2": {"Vzz_1e21_V_per_m2": 1.12, "asymmetry": 0.87, "Vzz_axis": "at 32° to its shortest bond (to Tm)", "isotope": "33S", "quadrupole_coupling_size_MHz": 1.88, "highest_NQR_line_MHz": 1.05}}}, "structure": {"cell": {"a": 8.182, "c": 22.32}, "sites": [["Tl", "3a", 0, 0, 0], ["Tl", "9e", 0.5, 0, 0], ["Nd", "9d", 0.5, 0, 0.5], ["Tm", "3b", 0, 0, 0.5], ["S", "6c", 0, 0, 0.2363], ["S", "18h", 0.1609, 0.8391, 0.5677]], "relaxed_in": "r²SCAN+rVV10", "starting_structure": "a calculated one from the Alexandria database"}, "ground_state": {"method": "r²SCAN+rVV10", "program": "our DFT code", "energy_above_hull_meV_per_atom": 8, "magnetic_order_without_4f_moments": "none"}, "notes_on_the_results": {"notes": ["In 10²¹ V/m², Vzz comes out as +4.61 (asymmetry 0.38) at Nd and +2.16 (asymmetry 0.00) at Tm. That isn't given as a value, since the 4f electrons are frozen as a round shell, which leaves out their own gradient.", "By Löwdin's projections, S1's p orbital along the axis of Vzz holds 1.56 electrons, and the two across it 1.59 each on average; S2's p orbital along the axis of Vzz holds 1.57 electrons, and the two across it 1.59 each on average. These counts move charge from anions to cations, so they compare only between sites with like neighbours, and to about 0.03 electron. In our tests an imbalance of under 0.2 electron followed the gradient poorly.", "Where the asymmetry is near 1, Vzz's sign and axis say little."]}, "run_times": {"this_property": ["Our DFT code, r²SCAN+rVV10 single point with electric field gradients (16 atoms, 108 k-points): 34 s on 4 vCPUs (Intel Xeon).", "Our DFT code, r²SCAN+rVV10 single point (16 atoms, 108 k-points): 37 s on 4 vCPUs (Intel Xeon).", "Together these used 4.7 vCPU-minutes."]}}